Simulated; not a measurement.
{"material": "amorphous Fe₆₇B₂₅Hf₈", "nominal_atomic_percent": {"B": 25.0, "Fe": 67.0, "Hf": 8.0}, "how_its_cells_were_made": "The learned potential PET-OMat-S 1.0 cooled 4 melts of about 100 atoms (starting temperature 2600 to 4200 K) at 71 to 120 K/ps, with its pressure corrected to DFT's, to 45% of their starting temperature, and then to 300 K in a few ps. VASP, in r²SCAN at one k-point, with collinear spin from a ferromagnetic start, then relaxed each glass's atoms and volume at 0 K. So fast a quench leaves more disorder than a real glass has, and the composition may really crystallise or unmix.", "cell": "Number 2 of 4. One cell's values scatter about the glass's.", "atoms_in_the_cell": {"B": 26, "Fe": 69, "Hf": 8}, "structure": {"method": "A learned potential's quench, relaxed in r²SCAN by VASP.", "cubic_cell_side_angstrom": 10.369, "positions_angstrom": {"B": [[0.27, 3.49, 0.32], [9.48, 4.85, 5.26], [7.7, 7.93, 2.85], [9.61, 0.93, 9.03], [5.55, 5.47, 1.64], [4.2, 5.73, 8.01], [6.27, 2.58, 9.33], [9.91, 10.06, 5.42], [8.28, 5.22, 7.75], [2.48, 0.67, 0.25], [5.9, 4.14, 2.86], [8.21, 8.02, 6.81], [2.51, 6.39, 3.7], [5.08, 9.44, 3.05], [7.95, 0.1, 9.47], [0.65, 6.37, 9.16], [8.73, 6.8, 1.95], [5.99, 7.69, 10.01], [3.0, 4.93, 4.75], [6.25, 5.5, 4.68], [4.63, 8.15, 5.79], [3.15, 5.02, 10.27], [4.2, 8.07, 0.11], [2.5, 3.21, 8.18], [2.55, 8.81, 7.97], [2.57, 1.11, 5.75]], "Fe": [[9.1, 6.63, 4.02], [6.45, 6.33, 8.15], [9.69, 2.92, 4.35], [7.12, 5.84, 2.82], [4.0, 3.96, 1.56], [3.81, 8.1, 3.95], [7.23, 8.64, 8.76], [8.89, 9.89, 7.46], [10.21, 1.39, 6.74], [5.62, 9.64, 0.09], [8.9, 7.06, 8.43], [8.04, 1.94, 8.21], [7.67, 4.09, 4.4], [7.95, 2.38, 2.57], [1.23, 0.16, 8.71], [4.94, 5.97, 10.08], [5.06, 6.2, 6.09], [0.99, 1.13, 4.42], [3.7, 4.15, 6.68], [0.56, 6.52, 2.35], [6.19, 7.67, 4.26], [0.58, 1.38, 0.23], [4.63, 1.72, 5.75], [8.92, 3.55, 6.73], [0.71, 8.09, 8.22], [8.27, 8.9, 4.82], [7.82, 6.15, 5.99], [10.35, 5.6, 7.13], [7.11, 9.98, 2.84], [4.54, 5.82, 3.46], [3.74, 9.8, 6.53], [9.74, 7.05, 0.27], [10.1, 7.86, 6.09], [0.17, 2.53, 2.22], [1.27, 5.34, 0.45], [9.68, 9.32, 9.77], [2.95, 2.69, 4.22], [0.4, 2.77, 8.6], [7.71, 8.63, 0.73], [6.8, 1.21, 0.47], [3.26, 6.54, 1.56], [5.54, 10.03, 4.92], [2.81, 6.98, 9.29], [3.57, 9.88, 9.34], [0.8, 5.77, 4.64], [6.41, 8.66, 6.56], [1.88, 4.4, 2.84], [4.45, 3.76, 9.09], [4.66, 8.0, 8.16], [9.29, 4.69, 1.67], [8.72, 2.7, 0.06], [9.66, 4.8, 9.37], [1.08, 0.12, 2.14], [1.36, 9.8, 6.37], [8.96, 0.51, 1.14], [4.92, 3.81, 4.63], [5.56, 7.72, 1.82], [7.35, 4.37, 9.29], [3.68, 9.75, 1.61], [3.03, 1.44, 7.74], [9.58, 8.75, 2.24], [6.33, 3.61, 0.88], [2.31, 3.05, 10.29], [9.34, 0.46, 3.54], [3.25, 0.12, 3.99], [7.34, 6.21, 0.36], [2.69, 1.79, 2.03], [4.46, 1.66, 0.04], [2.0, 5.03, 8.41]], "Hf": [[7.63, 1.27, 5.44], [6.25, 3.76, 6.96], [1.6, 8.55, 0.53], [5.29, 1.69, 2.86], [1.29, 3.55, 6.04], [1.18, 8.56, 3.95], [5.81, 0.54, 8.03], [2.52, 6.92, 6.38]]}}, "density": {"method": "The volume that VASP's r²SCAN gave after the learned potential's quench.", "known_error": "Against 31 measured amorphous metals it was 3% high on average, and its root-mean-square error in a change was 9%.", "g_per_cm3": 8.29}}